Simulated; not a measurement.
{"formula": "Zr2IrSi2", "space_group": "C2/m", "property": "orbital make-up of the electronic states", "method": {"name": "r²SCAN, with Löwdin's projections of the states", "program": "our DFT code", "known_error": "In our tests on 61 crystals, our DFT code and VASP agreed within 0.05 eV on a centre and 1 point on a share nine times in ten, but another choice of orbitals often changes a share by 10 to 60% of itself, and typically moves a centre by 0.1 eV, or by 0.3 for an early metal's d and 0.7 for a metal's p."}, "notes": ["Our DFT code projects the states on free atoms' orbitals, made orthogonal by Löwdin's method, and our own script averages over energy, so counts and shares are approximate.", "A shell's centre is the mean energy of the middle 80% of its filled states, over all its element's atoms, and its marks are the means around their 10% and 90% points. Its count includes its share of the bonds, so a formally empty shell has one too.", "Energies are from the Fermi level, and states are counted down to −12 eV, or −17 for Zr 4d and Si 3p. A shell may have gaps between its marks, so its centre is a mean and needn't be a level. Weight in a distant band can pull a mark far out, and the centre too.", "Densities of states are of both spins, and are converged to about 5%, except beside narrow peaks and in dips. Those at the Fermi level are averaged over about 0.1 eV, so beside a steep edge they take in its tail.", "The rest of the states lies in shells that aren't named, such as most elements' outer s, or in no orbital, as between the atoms. Most metals' empty p shells aren't projected on, so their neighbours' counts and shares take in part of that weight.", "These states are calculated without spin–orbit coupling, which would split Ir 5d."], "structure": {"cell": {"a": 10.171, "b": 3.982, "c": 9.515, "beta": 118.63}, "sites": [["Zr", "4i", 0.0097, 0, 0.182], ["Zr", "4i", 0.1847, 0, 0.6019], ["Ir", "4i", 0.2775, 0, 0.1302], ["Si", "4i", 0.3655, 0, 0.9315], ["Si", "4i", 0.4812, 0, 0.6198]], "relaxed_in": "r²SCAN", "starting_structure": "a calculated one from the Alexandria database"}, "values": {"filled_shells": {"Zr 4d": {"electrons_per_atom": 3.1, "centre_eV": -2.39, "lower_mark_eV": -6.5, "upper_mark_eV": -0.4}, "Ir 5d": {"electrons_per_atom": 8.1, "centre_eV": -3.72, "lower_mark_eV": -6.1, "upper_mark_eV": -1.4}, "Si 3p": {"electrons_per_atom": 2.9, "centre_eV": -3.93, "lower_mark_eV": -7.0, "upper_mark_eV": -1.4}}, "states_at_the_fermi_level_per_eV_per_atom": 0.45, "mean_states_per_eV_per_atom_in_ranges_from_the_fermi_level": {"−1.5 to 0 eV": 0.54, "−0.3 to 0 eV": 0.52, "0 to 0.3 eV": 0.54, "0 to 1.5 eV": 0.44}, "shares_at_the_fermi_level_percent": {"Zr 4d": 62, "Ir 5d": 19, "Si 3p": 12, "the rest": 7}, "states_at_the_fermi_level_per_eV_per_atom_of_its_element": {"Zr 4d": 0.69, "Ir 5d": 0.43, "Si 3p": 0.13}}, "ground_state": {"method": "r²SCAN", "program": "our DFT code", "energy_above_hull_meV_per_atom": 38, "magnetic_order": "none"}, "notes_on_the_results": {"notes": ["Within 1.5 eV of the Fermi level the density of states, per eV and atom and averaged over about 0.1 eV, is highest (0.74) at −1.00 eV. Within 1.5 eV of the Fermi level it is lowest (0.27) at +0.50 eV.", "The remaining notes are on the crystal's structure and ground state.", "Another structure of this formula, one from Alexandria in space group P4/mbm, lies 25 meV per atom below the crystal."]}, "run_times": {"this_property": ["Our DFT code, r²SCAN single point with density of states (10 atoms, 10×10×10 k-mesh, 18×18×18 k-mesh for the density of states): 57 s on 16 vCPUs (AMD EPYC)."]}}